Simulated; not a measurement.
{"formula": "V4NiRu5", "space_group": "P4/mmm", "property": "magnetic ground state among collinear orders", "method": {"name": "r²SCAN", "program": "dft", "known_error": "On metals of V to Ni other than oxides and halides in our tests, it told rightly whether a magnet has a net moment or is an antiferromagnet in 82 of 96, made strong magnets' net moments 14% too large on average, and gave moments to 13 of 22 that have no magnetic order. Its competing phases and elements may have used any of our builds. Put on one zero, their energies agreed within 0.13 meV per atom in nine of ten, but about one magnetic run in fifty ended in another state."}, "notes": ["The moments are spins alone, and a site's is that within a sphere whose radius is about 0.4 of its atom's shortest bond.", "A label such as V1 counts that element's sites, in the structure's order.", "The polarisation is averaged over about 0.1 eV.", "Moments that are too large can reverse the polarisation's sign, as they do in iron.", "In our tests r²SCAN made most magnetic metals' net moments too large, a few by over half. A weak moment can be several times too large, and even a large one may not be real."], "caution": "Some of these results are doubtful; see the notes after them.", "values": {"magnetic_order": "ferrimagnetic", "kind_of_order_is_decided_in_this_method": true, "net_moment_μB_per_formula_unit": 0.66, "magnetisation_T": 0.058, "site_moments_μB": {"V1": 0.3, "V2": 0.61, "Ni": -0.48, "Ru1": -0.08, "Ru2": -0.25, "Ru3": -0.15}, "spin_polarisation_at_fermi_level_percent": 49, "list_of_orders": [{"order": "the ground state's order (spins opposed in all of the Ru2–V1 pairs at 2.48 Å, none of the V2–V2 pairs at 3.01 Å and none at 3.03 Å)", "energy_meV_per_magnetic_atom": 0}, {"order": "spins opposed in all of the Ru2–V1 pairs at 2.48 Å, none of the V2–V2 pairs at 3.01 Å and all at 3.03 Å (0.3 μB on V)", "energy_meV_per_magnetic_atom": 7.9}, {"order": "spins opposed in half of the V2–V2 pairs at 3.01 Å and none at 3.03 Å (0.2 μB on only half of the V, no moment on Ni and no moment on Ru)", "energy_meV_per_magnetic_atom": 11.2}]}, "structure": {"cell": {"a": 3.013, "c": 14.481}, "sites": [["V", "2g", 0, 0, 0.1849], ["V", "2g", 0, 0, 0.3955], ["Ni", "1a", 0, 0, 0], ["Ru", "1d", 0.5, 0.5, 0.5], ["Ru", "2h", 0.5, 0.5, 0.0972], ["Ru", "2h", 0.5, 0.5, 0.2958]], "relaxed_in": "r²SCAN", "starting_structure": "a calculated one from the Alexandria database"}, "ground_state": {"method": "r²SCAN", "program": "dft", "energy_above_hull_meV_per_atom": 45}, "notes_on_the_results": {"notes": ["By their coarse meshes of k-points, the list's energies can be several meV off.", "Spins are parallel out to 5.23 Å, and opposed in all of the Ni–V2 pairs at 5.73 Å and in none of the Ni–Ni pairs at 6.03 Å. That leaves out the V atoms with smaller moments.", "This is the lowest state found from 56 collinear starts. The list's distances and energies, per magnetic atom, are from rougher runs with fewer k-points, on the structure relaxed from parallel spins. Some spins of a parallel start turned over by themselves, so there is no relaxed parallel state to compare with. The list leaves out further states, from +11.2 up. The atoms that count as magnetic here are half of the V and all of the Ni."]}}